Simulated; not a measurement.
{"formula": "In2Si2O7", "space_group": "C2/m", "property": "point defect", "of": {"defect": "O vacancy", "site": ["O", "2c", 0, 0, 0.5]}, "method": {"name": "HSE06 supercell at one k-point, with the atoms held where r²SCAN left them after a search in PBEsol, and corrected for its size", "program": "VASP 6.6.1, with our DFT code for the band gap and the permittivities, and pydefect 0.10.1 for the correction", "known_error": "Seven anion vacancies' levels were 0.5 eV from measured ones on average."}, "notes": ["Charges from +2 to 0 were calculated, in a supercell of 88 atoms whose images lie 10.3 Å apart. There, at one mean-value k-point, away from Γ, VASP relaxed nine defect structures with PBEsol, and then, with r²SCAN, the best at each charge that the defect held. A relaxation stops, often at its first step in the second functional, once it is predicted to gain under 4 meV more in the first or 8 meV in the second, and that gain is counted. One that runs out of steps may have up to 50 meV left. The size correction (after Kumagai and Oba) uses a static permittivity of 7.6 to 10.3 by axis. Of three sites it is on the one that is lowest at a charge of +2, by 0.91 and 2.06 eV in PBEsol. Its other charges were started only there, and on another site its levels may differ.", "The remaining notes are on the crystal's structure and ground state.", "The gap in r²SCAN is typically 20 to 30% too narrow, by our tests."], "caution": "Some of these results are doubtful; see the notes after them.", "values": {"host_band_gap_eV": 4.71, "stable_charges": null, "transition_levels": [{"charges": "+2/0", "above_valence_band_eV": null, "below_conduction_band_eV": null}]}, "structure": {"cell": {"a": 6.65, "b": 8.634, "c": 4.711, "beta": 102.82}, "sites": [["In", "4g", 0, 0.3078, 0], ["Si", "4i", 0.2201, 0, 0.4101], ["O", "2c", 0, 0, 0.5], ["O", "4i", 0.3897, 0, 0.7171], ["O", "8j", 0.2348, 0.1557, 0.2186]], "relaxed_in": "r²SCAN", "starting_structure": "a measured one from the Crystallography Open Database"}, "ground_state": {"method": "r²SCAN", "program": "our DFT code", "energy_above_hull_meV_per_atom": 0, "magnetic_order": "none"}, "notes_on_the_results": {"notes": ["VASP then ran HSE06 on four of the defect's structures and on the perfect cell, with the atoms held. Those are the states that were stable in r²SCAN or might become so, and the hybrid hasn't tested any other charge. The valence-band top is the perfect cell's highest level, moved by r²SCAN's step from its k-point to the true top, and the gap of 4.7 eV is HSE06's by our DFT code.", "As the Fermi level rises through the gap, the defect's charge seems to go from +2 to 0. (+2/0) isn't settled: at a charge of +1, no state was found that holds its electron, but with a calculated band mass of 0.38 free-electron masses that would be bound too tightly for a hydrogen-like model. Whatever that state's energy, the charges +2 and 0 cross 3.84 eV above the valence-band top and 0.87 eV below the conduction-band bottom. The charge of 0 may not be stable at all, since the state at a charge of +1 may lie lower. No negative state was found to be stable in the gap.", "Counting from the valence-band top, the study from r²SCAN's energies, in the same gap, has (+2/0) at 3.73 eV.", "At a charge of +2, its 2 nearest Si (at first 1.61 Å away) move about 0.8 Å outwards. At a charge of 0, its 2 nearest Si (at first 1.61 Å away) move about 0.35 Å inwards.", "No run was made at a negative charge, since the search stops where PBEsol shows no level of the defect's own for more electrons, so such a state isn't ruled out.", "These further numbers aren't settled. By HSE06's own states, at +2, +1 and 0, (+2/+1) lies 0.35 eV inside the conduction band. The energy of so spread an electron depends on the cell. At its one k-point, the perfect crystal's lowest empty level lies 0.64 eV above the conduction-band bottom, and the electron gains up to 0.12 eV by exchange with itself.", "HSE06 often makes so wide a gap too narrow, by a few tenths of an eV or, in the widest, by over 2 eV, so levels may lie further from one edge or both than is given, and one just inside the true gap may be missed."]}, "run_times": {"this_property": ["Our DFT code, r²SCAN single point (11 atoms, 80 k-points): 7 s on 4 vCPUs (AMD EPYC).", "Our DFT code, HSE06 single point with band energies (11 atoms, 48 k-points, bands at 3 k-points): 27 s on 16 vCPUs (AMD EPYC).", "Our DFT code, r²SCAN single point with band energies (11 atoms, 144 k-points, bands at 4 k-points): 11 s on 4 vCPUs (AMD EPYC).", "Our DFT code, r²SCAN DFPT Γ-point phonons, permittivity and Born charges with their ground state (11 atoms, 80 k-points, further k-points of its own for the field's response): 21 s on 16 vCPUs (AMD EPYC).", "pydefect, finite-size charge corrections, 15 runs: 2 to 4 s each on 4 vCPUs (AMD EPYC), summing to 40 s.", "Its runs, timed or not, include those on the perfect crystal, and the semilocal search for the defect's structures."]}}